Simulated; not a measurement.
{"material": "amorphous SiO₂/largely crystalline HfO₂ with an oxide layer of 50% Sr and 50% V", "family": "dipole layers between amorphous silica and largely crystalline hafnia", "design": {"dopant": "V", "codopant": "Sr", "share": 50}, "added_cations_1e14_per_cm2": {"Sr": 3.63, "V": 3.63}, "method": "Learned potentials made this structure. NEP89 quenched the two films, and PET-MAD relaxed them, and then, with every mass set to 25 u, melted the middle of the stack at 5000 K, held it at 3200 K for 4.5 ps, cooled it to 1400 K in 9 ps and then to 100 K, and relaxed it. r²SCAN at 500 eV (PAW, Γ point, dipole correction) then relaxed it for up to 12 steps, towards 0.12 eV/Å. Atoms tagged 0 stayed where the potentials put them, and those tagged 2 moved as one body. The undoped stacks' and crystalline oxides' values were calculated beforehand in the DFT code, with the same PAW files. A threshold shift is the vacuum step of a blank, which is the same stack with a layer of HfO₂, less this stack's.", "check_against_measurements": "This method missed its check: for six elements, differences between mean shifts were 0.32 V off, where 0.25 was allowed and predicting no change gives 0.44. That supports a large change's direction, and not its size. The other quantities are unchecked. Measured with Sr alone, in other stacks: the most negative of five caps of unknown dose (Kirsch et al., Applied Physics Letters, 2008), whose shifts were 0.25 to 0.6 V in size (Sivasubramani et al., VLSI Symposium 2007). No measured shift was compared for V.", "limits": "There is no silicon channel, gate metal or fixed charge, and the layer was put at the interface by hand. The potentials have no explicit long-range electrostatics. PET-MAD's energies favour large dipoles more than r²SCAN's do, so it probably exaggerates differences between layers. The slab's free faces can set its gap. The melt's height is fixed by an assumed volume for each oxide, which the added thickness mostly repeats.", "note": "This is one small glass. Its step scatters from glass to glass by 0.6 to 1.2 V, depending on the layer, so only the mean of many is a prediction. A state's shares are as the DFT code divides it among the atoms, and another division would give other shares.", "zero_of_the_shifts": "The blank only adds HfO₂ to HfO₂, which should shift nothing, yet its vacuum step lies 0.26 ± 0.05 V from that of the stack with no layer, for an unknown cause. So the zero of these shifts is unsure by about that much, and those from the blank were mostly more negative than the measured ones.", "threshold_shift_of_all_cells_V": {"mean": -0.648, "standard_error": 0.08, "cells": 126, "mean_from_the_stack_with_no_layer": -0.387}, "r2SCAN": {"vacuum_step_hafnia_less_silica_eV": -1.913, "slab_gap_eV": 1.837, "highest_filled_state_shares": {"O": 0.94, "Si": 0.03, "Hf": 0.0, "V": 0.0, "Sr": 0.03}, "lowest_empty_state_shares": {"O": 0.28, "Si": 0.0, "Hf": 0.03, "V": 0.69, "Sr": 0.0}, "threshold_shift_V": 0.253, "largest_force_left_eV_per_angstrom": 0.063, "dopants": {"Sr": {"effective_coordination_number": 5.21, "oxygen_bond_angstrom": 2.557, "share_of_its_oxygens_on_Si": 0.33, "share_of_its_oxygens_on_Hf": 0.39}, "V": {"effective_coordination_number": 3.67, "oxygen_bond_angstrom": 1.707, "share_of_its_oxygens_on_Si": 0.0, "share_of_its_oxygens_on_Hf": 0.67}}, "Si_O_Si_bridges": 47, "oxygens_on_one_Si": 3, "O_O_bonds": 0}, "structure_from_the_learned_potentials": {"cell_angstrom": [10.5, 10.5, 30.0], "elements": "O O O O O O Si O O O O Si O Si O O O O O O Si Si O O O Si O O Si Si O O Si O O O Si Si O O O Si O Si O Si O O O O O Si Si Si O O Si Si O Si O Si O Si O O O Si O O O Si O Hf Hf O O Hf O Hf Hf O O Hf O O Hf O O O O O Hf Hf Hf O O O O O O Hf O Hf O O O Hf O Hf O Hf Hf Hf O O Hf O O O O O O Hf O O O O O O O O Hf O O O Hf Hf O O Hf Hf O O V Sr V Sr Sr O O O O O O V O O O O O O O Sr O V", "tags": "0111001010010010101010111001010000101100101101000110011100100100110111011222112211222222211111112221222212221112211111212111122211211221212221111111111111111111111111", "positions_angstrom": [[5.513, 0.102, 5.776], [9.45, 0.656, 9.994], [0.826, 5.442, 13.924], [5.918, 7.123, 10.784], [1.048, 9.253, 6.54], [4.401, 6.578, 8.664], [4.394, 3.465, 9.912], [0.268, 1.223, 5.735], [4.859, 0.926, 12.594], [9.171, 1.807, 7.721], [7.974, 6.078, 5.607], [3.455, 1.864, 12.664], [6.774, 4.021, 6.585], [9.333, 6.546, 8.349], [9.221, 6.778, 9.936], [2.059, 8.61, 8.853], [8.85, 9.024, 11.492], [5.366, 3.629, 8.667], [7.818, 6.776, 12.306], [2.837, 3.448, 9.227], [4.995, 7.756, 9.629], [8.251, 4.642, 6.386], [4.237, 4.646, 10.987], [5.82, 8.211, 13.381], [5.424, 2.425, 10.737], [6.03, 10.327, 8.79], [4.247, 4.987, 6.622], [6.224, 10.495, 10.353], [10.263, 1.562, 8.874], [2.301, 8.465, 10.477], [8.074, 7.434, 7.794], [4.642, 2.486, 6.368], [9.298, 1.867, 6.101], [9.106, 3.44, 5.664], [10.253, 6.714, 12.273], [2.879, 0.58, 6.275], [6.066, 1.135, 11.485], [1.36, 5.958, 12.379], [4.71, 0.629, 8.25], [7.489, 8.835, 5.68], [1.318, 9.055, 13.832], [4.408, 0.924, 6.66], [1.825, 7.092, 11.132], [1.251, 10.223, 12.775], [7.22, 0.104, 7.737], [4.168, 4.842, 12.6], [5.75, 8.758, 8.553], [9.016, 5.047, 7.775], [2.831, 7.26, 6.719], [2.594, 2.252, 11.332], [1.683, 9.764, 11.252], [1.318, 0.357, 6.656], [1.547, 7.996, 7.446], [1.716, 3.344, 10.441], [3.0, 5.879, 12.928], [1.247, 4.567, 11.379], [7.268, 7.373, 6.36], [4.265, 6.544, 7.042], [7.654, 0.985, 12.043], [5.257, 3.793, 7.054], [1.049, 0.831, 8.192], [6.168, 7.005, 12.399], [5.643, 7.14, 6.4], [7.098, 10.354, 6.125], [7.992, 6.622, 15.217], [3.921, 8.599, 10.498], [0.276, 7.023, 7.728], [9.045, 0.17, 11.484], [5.602, 5.55, 12.97], [0.354, 2.799, 9.735], [8.124, 0.929, 5.463], [9.08, 7.39, 11.43], [2.281, 1.964, 20.649], [0.499, 1.845, 24.106], [0.5, 7.1, 24.104], [5.752, 2.998, 24.528], [9.219, 5.314, 17.212], [5.799, 8.636, 19.159], [9.253, 8.249, 24.529], [9.25, 9.684, 23.001], [0.468, 0.82, 20.343], [9.263, 9.966, 20.845], [2.244, 8.247, 24.531], [7.499, 7.101, 24.11], [7.499, 0.595, 22.52], [3.999, 0.595, 22.518], [2.25, 4.434, 23.008], [5.75, 8.249, 24.537], [9.25, 5.807, 24.478], [5.733, 4.67, 20.856], [2.553, 3.38, 16.916], [5.72, 8.39, 16.767], [7.532, 6.038, 20.45], [2.084, 8.664, 18.785], [7.537, 0.69, 20.441], [7.478, 9.869, 18.925], [7.503, 3.322, 22.713], [4.0, 5.846, 22.523], [0.503, 5.838, 22.525], [8.916, 8.127, 17.025], [0.501, 3.312, 22.716], [3.999, 7.097, 24.109], [5.747, 0.557, 24.475], [2.248, 9.682, 22.999], [0.677, 4.742, 18.85], [0.499, 8.562, 22.706], [2.252, 5.805, 24.479], [5.751, 4.438, 23.004], [2.386, 7.206, 20.306], [3.901, 0.618, 20.382], [4.405, 7.041, 18.56], [5.749, 9.686, 23.005], [9.253, 4.436, 23.007], [5.792, 3.556, 19.023], [2.204, 9.974, 20.809], [2.33, 8.303, 16.942], [2.21, 3.388, 19.201], [5.725, 9.958, 20.869], [2.248, 2.994, 24.536], [5.756, 7.242, 20.663], [4.0, 3.32, 22.718], [9.37, 4.704, 20.78], [4.011, 4.494, 18.973], [4.036, 6.013, 20.405], [2.395, 0.837, 13.369], [9.248, 0.555, 24.473], [4.0, 8.569, 22.72], [0.499, 0.588, 22.521], [5.882, 1.893, 20.068], [9.055, 2.002, 20.307], [7.498, 5.848, 22.525], [7.465, 7.258, 18.78], [9.254, 8.588, 19.049], [9.25, 2.997, 24.533], [5.748, 5.807, 24.477], [4.012, 9.654, 18.972], [7.5, 1.851, 24.102], [0.55, 6.118, 20.376], [7.499, 8.569, 22.718], [2.248, 0.552, 24.472], [3.998, 1.847, 24.104], [9.421, 3.565, 18.957], [0.534, 2.238, 18.822], [9.234, 7.235, 20.614], [8.114, 6.529, 16.88], [1.431, 6.078, 16.145], [5.04, 6.818, 16.907], [8.979, 5.001, 13.689], [7.6, 9.046, 14.808], [3.62, 0.963, 15.947], [0.414, 7.385, 18.767], [8.198, 2.448, 17.678], [3.939, 3.322, 13.281], [2.263, 4.705, 20.867], [10.252, 0.446, 12.56], [3.81, 2.246, 16.903], [3.93, 6.424, 15.763], [7.808, 3.24, 15.034], [3.704, 1.832, 18.611], [7.518, 4.492, 19.106], [7.096, 0.752, 15.749], [5.54, 2.905, 16.952], [0.423, 9.935, 18.854], [3.477, 9.092, 14.836], [6.348, 5.698, 17.005], [7.222, 2.314, 16.242]]}, "structure_after_r2SCAN": {"cell_angstrom": [10.5, 10.5, 30.0], "elements": "O O O O O O Si O O O O Si O Si O O O O O O Si Si O O O Si O O Si Si O O Si O O O Si Si O O O Si O Si O Si O O O O O Si Si Si O O Si Si O Si O Si O Si O O O Si O O O Si O Hf Hf O O Hf O Hf Hf O O Hf O O Hf O O O O O Hf Hf Hf O O O O O O Hf O Hf O O O Hf O Hf O Hf Hf Hf O O Hf O O O O O O Hf O O O O O O O O Hf O O O Hf Hf O O Hf Hf O O V Sr V Sr Sr O O O O O O V O O O O O O O Sr O V", "tags": "0111001010010010101010111001010000101100101101000110011100100100110111011222112211222222211111112221222212221112211111212111122211211221212221111111111111111111111111", "positions_angstrom": [[5.513, 0.102, 5.776], [9.466, 0.634, 9.987], [0.979, 5.325, 13.771], [6.028, 7.057, 10.698], [1.048, 9.253, 6.54], [4.401, 6.578, 8.664], [4.392, 3.467, 9.905], [0.268, 1.223, 5.735], [4.828, 0.911, 12.525], [9.171, 1.807, 7.721], [7.974, 6.078, 5.607], [3.441, 1.859, 12.639], [6.774, 4.021, 6.585], [9.333, 6.546, 8.349], [9.312, 6.752, 9.932], [2.059, 8.61, 8.853], [8.858, 8.999, 11.513], [5.366, 3.629, 8.667], [7.974, 6.625, 12.225], [2.837, 3.448, 9.227], [5.043, 7.731, 9.616], [8.251, 4.642, 6.386], [4.195, 4.658, 10.962], [6.037, 8.033, 13.298], [5.451, 2.465, 10.747], [6.03, 10.327, 8.79], [4.247, 4.987, 6.622], [6.214, 10.496, 10.348], [10.263, 1.562, 8.874], [2.364, 8.49, 10.454], [8.074, 7.434, 7.794], [4.642, 2.486, 6.368], [9.298, 1.867, 6.101], [9.106, 3.44, 5.664], [10.397, 6.82, 12.286], [2.879, 0.58, 6.275], [6.068, 1.146, 11.463], [1.482, 5.99, 12.321], [4.71, 0.629, 8.25], [7.489, 8.835, 5.68], [1.374, 9.021, 13.763], [4.408, 0.924, 6.66], [1.951, 7.092, 11.103], [1.28, 10.229, 12.764], [7.22, 0.104, 7.737], [4.246, 4.821, 12.574], [5.75, 8.758, 8.553], [9.016, 5.047, 7.775], [2.831, 7.26, 6.719], [2.588, 2.265, 11.309], [1.752, 9.78, 11.237], [1.318, 0.357, 6.656], [1.547, 7.996, 7.446], [1.72, 3.347, 10.414], [3.156, 5.958, 12.939], [1.267, 4.612, 11.311], [7.268, 7.373, 6.36], [4.265, 6.544, 7.042], [7.666, 1.011, 11.985], [5.257, 3.793, 7.054], [1.049, 0.831, 8.192], [6.332, 6.848, 12.287], [5.643, 7.14, 6.4], [7.098, 10.354, 6.125], [8.412, 5.922, 14.932], [3.989, 8.579, 10.514], [0.276, 7.023, 7.728], [9.049, 0.163, 11.479], [5.754, 5.397, 12.825], [0.332, 2.806, 9.752], [8.124, 0.929, 5.463], [9.192, 7.379, 11.409], [3.199, 1.406, 20.147], [1.426, 1.282, 23.577], [1.427, 6.537, 23.575], [6.679, 2.435, 23.998], [10.018, 4.662, 16.742], [6.696, 8.069, 18.606], [10.18, 7.687, 24.0], [10.178, 9.122, 22.471], [1.38, 0.249, 19.822], [10.164, 9.394, 20.31], [3.172, 7.685, 24.001], [8.426, 6.538, 23.58], [8.426, 0.033, 21.99], [4.926, 0.033, 21.988], [3.177, 3.871, 22.478], [6.677, 7.686, 24.008], [10.177, 5.244, 23.948], [6.638, 4.122, 20.327], [3.353, 2.847, 16.422], [6.672, 7.628, 16.405], [8.414, 5.517, 19.976], [3.029, 8.089, 18.31], [8.411, 0.143, 19.878], [8.396, 9.284, 18.382], [8.43, 2.759, 22.184], [4.927, 5.284, 21.993], [1.43, 5.276, 21.996], [9.846, 7.416, 16.501], [1.428, 2.75, 22.186], [4.926, 6.535, 23.58], [6.674, -0.005, 23.945], [3.176, 9.12, 22.47], [1.585, 4.185, 18.308], [1.427, 8.0, 22.177], [3.18, 5.243, 23.95], [6.678, 3.876, 22.474], [3.273, 6.634, 19.861], [4.831, 0.088, 19.833], [5.135, 6.508, 18.102], [6.676, 9.123, 22.476], [10.18, 3.873, 22.477], [6.79, 3.069, 18.37], [3.135, 9.413, 20.272], [3.16, 7.766, 16.448], [3.106, 2.81, 18.671], [6.655, 9.413, 20.337], [3.175, 2.432, 24.006], [6.651, 6.686, 20.119], [4.927, 2.758, 22.189], [10.369, 4.112, 20.296], [4.924, 3.868, 18.468], [4.927, 5.401, 19.893], [2.344, 0.897, 13.347], [10.176, -0.008, 23.944], [4.928, 8.007, 22.191], [1.426, 0.026, 21.992], [6.756, 1.342, 19.424], [9.963, 1.422, 19.803], [8.426, 5.285, 21.996], [8.389, 6.684, 18.281], [10.193, 8.023, 18.542], [10.177, 2.434, 24.003], [6.675, 5.244, 23.948], [4.943, 9.107, 18.44], [8.427, 1.289, 23.573], [1.47, 5.543, 19.865], [8.426, 8.007, 22.189], [3.175, -0.01, 23.942], [4.926, 1.285, 23.574], [10.322, 3.006, 18.484], [1.419, 1.662, 18.319], [10.154, 6.673, 20.102], [8.914, 5.91, 16.52], [2.023, 5.575, 15.881], [5.846, 6.09, 16.531], [9.361, 4.524, 13.185], [8.311, 8.396, 14.476], [4.315, 0.438, 15.345], [1.338, 6.809, 18.251], [8.819, 1.956, 17.32], [3.944, 3.319, 13.248], [3.171, 4.13, 20.344], [10.269, 0.429, 12.533], [4.563, 1.666, 16.36], [4.711, 5.641, 15.461], [8.573, 2.673, 14.598], [4.445, 1.169, 18.026], [8.5, 3.948, 18.758], [7.99, 0.137, 15.31], [6.306, 2.249, 16.388], [1.346, 9.356, 18.349], [3.78, 8.669, 14.297], [7.064, 4.89, 16.891], [7.999, 1.705, 15.78]]}, "run_times": ["melt and quench of 2 cells with the learned potential PET-MAD, 64 runs (166 atoms): 2,007 to 5,670 s each on 4 vCPUs (AMD EPYC, Intel Xeon).", "r²SCAN relaxation, 128 runs (166 atoms): 115 to 1,144 s each on 16 vCPUs (AMD EPYC, Intel Xeon).", "HSE06 single point, 4 runs (166 atoms): 723 to 1,045 s each on 16 vCPUs (AMD EPYC, Intel Xeon)."]}